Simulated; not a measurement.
{"formula": "HgCrSbCl6", "space_group": "P312", "property": "effective masses", "method": {"name": "r²SCAN+U+rVV10 without spin–orbit coupling or phonons, as the bare bands' conductivity masses, averaged over each edge's carriers at 300 K", "program": "The DFT code and BoltzTraP2 26.3.1"}, "notes": ["A carrier's mass is the harmonic mean over directions.", "The distance to the next band is the least at one k-point, among the states within 0.1 eV of the edge.", "The masses are averaged over magnetic domains.", "The moments are held in their order, which a real crystal may have lost at 300 K. Another order, even of nearly the same energy, can halve or double a heavy mass.", "These masses can depend strongly on the U, and with the same U two codes differed by a quarter in one of our tests. Real carriers in such a crystal may hop as small polarons, which are left out.", "The remaining notes are on the crystal's structure and ground state.", "In our tests on five chlorides and bromides, the gap in r²SCAN with a U was up to 1.5 eV too narrow.", "r²SCAN+U+rVV10 can choose the wrong magnetic order, or give one to a crystal that really has none."], "caution": "Some of these results are doubtful; see the notes after them.", "values": {"electron_mass_mₑ": 14, "electron_masses_by_direction_mₑ": {"in the ab plane": 18, "along c": 9.5}, "electron_density_of_states_mass_mₑ": 11, "effective_density_of_conduction_states_at_300_K_per_cm3": 8.7e+20, "distance_to_the_next_conduction_band_of_its_spin_eV": 0.0, "hole_mass_mₑ": 3.8, "hole_masses_by_direction_mₑ": {"in the ab plane": 3.4, "along c": 4.9}, "hole_density_of_states_mass_mₑ": 3.4, "effective_density_of_valence_states_at_300_K_per_cm3": 1.5e+20, "distance_to_the_next_valence_band_of_its_spin_eV": 0.07}, "structure": {"cell": {"a": 6.434, "c": 8.247}, "sites": [["Hg", "1a", 0, 0, 0], ["Cr", "1d", "1/3", "2/3", 0.5], ["Sb", "1f", "2/3", "1/3", 0.5], ["Cl", "6l", 0.0354, 0.3715, 0.6698]], "relaxed_in": "r²SCAN+U+rVV10 (U = 1 eV on Cr)", "starting_structure": "a calculated one from the Alexandria database"}, "ground_state": {"method": "r²SCAN+U+rVV10", "program": "dft", "energy_above_hull_meV_per_atom": 133, "magnetic_order": "antiferromagnetic"}, "notes_on_the_results": {"notes": ["The magnetic cell is twice as large as the crystal's primitive cell. That folds the bands, so the next band can be the same one, brought from another wavevector.", "The remaining notes are on the crystal's structure and ground state.", "The crystal's strongest bonds, judged by their lengths, formed layers before its relaxation, and now form a three-dimensional network."], "on_the_method": {"known_error": "We have no test on magnets or on bands as narrow as its electrons' and holes', whose masses depend strongly on the functional and the U, and whose real carriers often hop as small polarons."}}, "run_times": {"this_property": ["r²SCAN+U+rVV10 single point with band energies, 6 runs (18 atoms, 96 k-points, spin-polarised): from 37 s (bands at 1 k-point) to 5.0 min (bands at 320 k-points) on 16 vCPUs (Intel Xeon), summing to 16 min.", "BoltzTraP2, band interpolation and Boltzmann transport (18 atoms, 8 bands, 271 irreducible k-points): 5 s on 4 vCPUs (AMD EPYC).", "Together these used 4.2 vCPU-hours."]}}